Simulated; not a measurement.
{"formula": "Cu7V6O19", "space_group": "P-1", "property": "relaxed structure and formation energy", "method": {"name": "r²SCAN+U (U = 1 eV on V)", "program": "dft", "known_error": "On oxides and halides with a U in our tests, it missed measured formation enthalpies by 0.03 eV per atom and volumes by 1% on average. Its competing phases and elements may have used any of our builds. Put on one zero, their energies agreed within 0.13 meV per atom in nine of ten, but about one magnetic run in fifty ended in another state."}, "notes": ["A learned potential took the relaxation's first steps, and DFT finished it. No distortion of lower symmetry was looked for, except any that an order of spins or orbitals brings, so the crystal may be unstable against one.", "The hull is built from a list of measured and predicted phases of these elements, in the same method. Most of those were relaxed by a learned potential and then loosely by DFT, which in a few left the potential's cell as it was.", "The energies of the metals with a U, and of O₂, F₂ and Cl₂, each have a shift that is fitted to measured formation enthalpies.", "A label such as Cu1 counts that element's sites, in the structure's order.", "The formation energy is relative to fcc Cu, V's fitted energy and O₂'s fitted energy.", "Our list of phases has no other structure of this formula, so none was compared.", "r²SCAN binds monovalent Cu in oxides too weakly against divalent Cu and the metal, by about 0.1 eV for each Cu atom in our test against measurement. So it makes Cu₂O unstable against CuO and Cu, though the real one is stable.", "r²SCAN+U can choose the wrong magnetic order, or give one to a crystal that really has none."], "caution": "Some of these results are doubtful; see the notes after them.", "structure": {"cell": {"a": 7.716, "b": 7.744, "c": 12.142, "alpha": 92.61, "beta": 92.71, "gamma": 111.29}, "sites": [["Cu", "1a", 0, 0, 0], ["Cu", "1h", 0.5, 0.5, 0.5], ["Cu", "2i", 0.035, 0.3616, 0.8362], ["Cu", "2i", 0.0774, 0.2804, 0.5888], ["Cu", "2i", 0.2384, 0.7638, 0.5635], ["Cu", "2i", 0.2434, 0.7332, 0.9344], ["Cu", "2i", 0.4211, 0.229, 0.9084], ["Cu", "2i", 0.4632, 0.1568, 0.666], ["V", "2i", 0.045, 0.9375, 0.7576], ["V", "2i", 0.1782, 0.4602, 0.3431], ["V", "2i", 0.2201, 0.3811, 0.0963], ["V", "2i", 0.2901, 0.1089, 0.4033], ["V", "2i", 0.3257, 0.0262, 0.1576], ["V", "2i", 0.446, 0.5818, 0.7402], ["O", "2i", 0.0363, 0.8131, 0.8932], ["O", "2i", 0.0445, 0.9757, 0.3689], ["O", "2i", 0.0545, 0.7406, 0.6727], ["O", "2i", 0.0665, 0.9104, 0.1593], ["O", "2i", 0.1269, 0.6164, 0.4225], ["O", "2i", 0.1448, 0.5224, 0.2039], ["O", "2i", 0.1757, 0.4711, 0.9795], ["O", "2i", 0.2238, 0.4327, 0.7242], ["O", "2i", 0.2412, 0.321, 0.4656], ["O", "2i", 0.2535, 0.2447, 0.2503], ["O", "2i", 0.264, 0.1697, 0.0345], ["O", "2i", 0.2687, 0.0817, 0.7737], ["O", "2i", 0.3296, 0.0263, 0.5233], ["O", "2i", 0.3619, 0.9648, 0.2975], ["O", "2i", 0.3745, 0.8708, 0.0767], ["O", "2i", 0.4395, 0.7725, 0.8303], ["O", "2i", 0.4441, 0.5759, 0.3502], ["O", "2i", 0.4571, 0.7072, 0.6125], ["O", "2i", 0.4619, 0.5152, 0.1348]], "relaxed_in": "r²SCAN+U (U = 1 eV on V)", "before_relaxation": {"source": "a calculated one from the Open Quantum Materials Database", "space_group": "R-3", "cell": {"a": 12.773, "c": 7.161}, "sites": [["Cu", "3a", 0, 0, 0], ["Cu", "18f", 0.0396, 0.2786, 0.0947], ["V", "18f", 0.0184, 0.1534, 0.6721], ["O", "3b", 0, 0, 0.5], ["O", "18f", 0.0172, 0.1258, 0.1945], ["O", "18f", 0.034, 0.2657, 0.8159], ["O", "18f", 0.091, 0.8522, 0.5033]]}}, "values": {"formation_energy_eV_per_atom": -1.75, "energy_above_hull_meV_per_atom": 6, "band_gap_eV": 0.46, "gap_is_direct": false, "least_direct_gap_eV": 0.5, "density_g_per_cm3": 5.2, "volume_Å3_per_atom": 10.53, "magnetic_order": "ferrimagnetic", "kind_of_order_is_decided_in_this_method": false, "net_moment_μB_per_formula_unit": 0.0, "dimensions_of_bonding": 3, "is_polar": false, "nearest_neighbours_Å": {"V–O": 1.68, "Cu–O": 1.95}, "neighbours": {"Cu1 and Cu2": "6 O at 1.99 to 2.19 Å [CuO₆ octahedron, uneven bonds, angles 77 to 103°]", "Cu3, Cu4, Cu5 and Cu6": "4 O at 1.95 to 2.01 Å and 1 Cu at 2.90 Å [CuO₄ tetrahedron, angles 99 to 118°]", "Cu7 and Cu8": "4 O at 1.95 to 2.01 Å [CuO₄ tetrahedron, angles 102 to 122°]", "V1 and V4": "6 O (5 at 1.68 to 1.98 and 1 at 2.22 to 2.23 Å) [VO₆ octahedron, uneven bonds, angles 77 to 103°]", "V2, V3, V5 and V6": "6 O at 1.68 to 2.24 Å [VO₆ octahedron, uneven bonds, angles 77 to 105°]", "O1, O4, O9, O11, O17 and O18": "2 V at 1.86 to 2.04 Å and 2 Cu at 1.95 to 2.19 Å", "O2, O3, O6, O14, O16 and O19": "2 V at 1.80 to 1.94 Å and 1 Cu at 1.95 to 1.97 Å", "O5, O7, O8, O12, O13 and O15": "1 V at 1.68 Å and 2 Cu at 1.98 to 2.01 Å", "O10": "6 V at 2.21 to 2.24 Å"}, "shortest_distances_of_other_pairs_Å": {"Cu–V": 2.97, "V–V": 3.07}, "lowest_mixture_of_other_formulas": [{"formula": "VO2", "space_group": "P2_1/c", "share_of_atoms": 0.562, "formation_energy_eV_per_atom": -2.465, "structure_is_from": "our own calculations"}, {"formula": "CuO", "space_group": "C2/c", "share_of_atoms": 0.438, "formation_energy_eV_per_atom": -0.845, "structure_is_from": "the Materials Project"}], "energy_above_that_mixture_meV_per_atom": 6}, "notes_on_the_results": {"notes": ["The crystal's relaxation began in space group R-3 with 32 atoms in the primitive cell, and didn't keep that symmetry.", "Through its 4 to 6 O, each Cu shares edges with 0 to 6 V, and corners with 3 to 6 Cu (Cu–O–Cu 93 to 116°) and 0 to 6 V. Through its 6 O, each V shares edges with 1 Cu and 4 V, and corners with 6 Cu and 1 V (V–O–V 178 to 179°).", "The magnetic order is undecided, since the states that were compared may fill their orbitals differently. Its opposed Cu moments are equal, as in an antiferromagnet, and it counts as ferrimagnetic only because no symmetry relates their sites.", "Against the structure on which the magnetic orders were first compared, the lowest one's relaxation shifts atoms by up to 0.13 Å.", "Occupations of the d shells' natural orbitals, out of 1 for each spin, with U = 1 eV on V: V6, 0.35, 0.34, 0.32, 0.31, 0.28 in both spins; V1, 0.35, 0.34, 0.33, 0.31, 0.28 in both spins; V3, majority 0.35, 0.34, 0.33, 0.31, 0.29 and minority 0.35, 0.34, 0.32, 0.30, 0.27; V4, 0.35, 0.34, 0.33, 0.30, 0.28 in both spins. Other sites are left out.", "The band gap runs from the top of the valence bands at a point near k = (−0.38, 0.07, 0.06) in the spin of the negative moments to the bottom of the conduction bands at the zone-boundary point k = (0, 0, 0.5) in the other. The least direct gap within one spin lies at a point near k = (0.38, −0.1, 0.04). Here k is in the reciprocal axes of the conventional cell.", "The crystal has moments on Cu, which has no U, and in our tests on such compounds the gap in r²SCAN+U was typically a third of HSE06's."]}, "run_times": {"relaxation_and_ground_state": ["The learned potential PET-OMat, first guess at the structure, which DFT may not use (32 atoms): 14 s on 4 vCPUs (AMD EPYC).", "r²SCAN+U single point, 3 runs (32 atoms, spin-polarised): from 20 s to 34 s (both of those: 28 k-points) on 4 vCPUs, summing to 82 s.", "r²SCAN+U single point, 23 runs: from 10 s (32 atoms, 112 k-points, light settings) to 4.5 min (128 atoms, 28 k-points, spin-polarised, light settings) on 16 vCPUs, summing to 26 min.", "r²SCAN+U search for the lowest filling of the orbitals (32 atoms, 2×2×2 k-mesh, spin-polarised, light settings): 68 s on 4 vCPUs (Intel Xeon Platinum 8375C).", "r²SCAN+U relaxation, 2 runs (spin-polarised): 48 s (32 atoms, 108 k-points, 7 steps) and 5.6 min (64 atoms, 32 k-points, 12 steps) on 16 vCPUs (AMD EPYC).", "r²SCAN+U single point with band energies, 3 runs (64 atoms, 128 k-points, spin-polarised): from 3.7 min (bands at 15 k-points) to 8.4 min (bands at 146 k-points) on 16 vCPUs (AMD EPYC), summing to 17 min.", "Together these used 14 vCPU-hours."]}}